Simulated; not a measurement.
{"fragment": "MeCp", "formula": "C6H7", "abbreviations": {"MeCp": "methylcyclopentadienyl, C6H7"}, "face": "Rh(100)", "about": "Part of a network of reactions for the thermal atomic layer deposition of Rh on itself. The slab was cut from the crystal at rev-vdW-DF2's lattice (a = 3.811 Å), and is 7.6 Å thick, with its lowest 60% of atoms held. In rev-vdW-DF2 its surface energy is 14% above that of the lowest face that was tried, (111). In rev-vdW-DF2's tests of this slab with Cl, CO and an adatom, a finer k-mesh than the energies' moved an energy of adsorption by up to 0.01 eV (0.6%), a wider cell (where the site was the same) by 0.007 eV (0.4%), and more held layers by 0.02 eV (1.1%), where the percentages are of those energies' mean size.", "method": "Plane-wave PAW DFT. rev-vdW-DF2 made the structures and vibrations, from starts that learned potentials proposed, and r²SCAN+rVV10, optB88-vdW and RPBE are single points on those structures. optB88-vdW is close kin to rev-vdW-DF2, so their agreement shows little, and RPBE has no dispersion, so it binds large fragments too weakly. A star marks what is adsorbed. Each fragment is alone in its cell on a clean face, where a film that grows is crowded and rough. Energies are electronic, with no zero-point energy unless they say so. The slab is Rh80, with its lowest 48 atoms held, in a cell of 1.16 nm² by 25 Å, with a dipole correction. Its k-mesh is 2×2 shifted for structures and 3×3 for energies, which are extrapolated from a Gaussian smearing of 0.2 eV. Each energy had a search for lower electronic states. rev-vdW-DF2's also tested for a magnet, and the other methods have spin only where it found one. Free molecules and solids were relaxed in rev-vdW-DF2 too, in cells and meshes of their own, and each method has one cutoff for them and the slab. Atoms count as bonded within 1.22 times the sum of their covalent radii plus 0.1 Å, and hollows of different stacking aren't told apart. Wavenumbers are with the slab held still, so by the reduced mass the stretch of a bond to one of its atoms is too low, by up to about half where that atom is much the lighter.", "search": "The learned potential PET-MAD relaxed 112 starts, which were made by docking it at random sites. It then tried 96 changes to the lowest. Another learned potential relaxed 144 more starts. DFT relaxed 4 of the proposed structures.", "known_errors": ["Against 9 binding energies of H, O and small molecules on Ru, Rh and Ir, derived from measurements, the mean absolute error was 0.33 eV (29% of the mean size) in rev-vdW-DF2, 0.49 (43%) in r²SCAN+rVV10, 0.33 (29%) in optB88-vdW and 0.29 (25%) in RPBE. In rev-vdW-DF2, all of them were too strong. RPBE's error is mostly that of NH₃ and two alkanes, which it binds too weakly or not at all. In rev-vdW-DF2, 7 differences between them of over 0.2 eV (0.61 on average) were 25% off, and 100% had the right sign. So rev-vdW-DF2 missed our pass mark (0.2 eV and 25%, with differences under 50% off and 85% right in sign). Trends between faces are barely tested. No measured case had a halogen, a precursor or a large ligand, or was on Mo or a compound.", "A random 75 early fragments were searched again, about three times as hard and from another seed. In rev-vdW-DF2 that found a state over 0.1 eV lower (3% of a mean formation energy) in 6 of them, by at most 0.8 eV. The larger ones among them had had about 50 to 65 starts on PET-MAD, where later ones have 112."], "first_starts_that_became_something_else_on_PET-MAD": {"cyclo[C(CH3)CCHCHCH]* + H*": 8, "cyclo[C(CH3)CHCCHCH]* + H*": 5}, "formation_energy_eV": {"reaction": "6 CH4(g) → (MeCp)* + 8.5 H2(g)", "rev-vdW-DF2": 3.6, "r²SCAN+rVV10": 4.04, "optB88-vdW": 3.68, "RPBE": 5.91, "range": "2.31 eV, 54% of their mean size (0.44 eV without RPBE)", "signs": "agree"}, "in_rev-vdW-DF2": {"bonded": "C to 1 Rh (×4); C to 2 Rh", "bonds_to_the_slab_Å": {"C5–Rh(s)": [2.16], "C6–Rh(s)": [2.37, 2.5], "C8–Rh(s)": [2.19], "C10–Rh(s)": [2.14], "C12–Rh(s)": [2.13]}, "own_bonds_Å": {"C1–C5": 1.51, "C5–C6": 1.46, "C6–C8": 1.45, "C8–C10": 1.47, "C5–C12": 1.48, "C10–C12": 1.48}, "bader_charge_e": -0.16, "bader_charges_e": {"C1": 0.03, "C5": -0.06, "C6": -0.11, "C8": -0.1, "C10": -0.1, "C12": -0.1}, "work_function_eV": {"clean": 5.37, "with_it": 4.55}, "d_band_centre_of_the_bonded_atoms_when_clean_eV": -1.69, "largest_move_of_a_slab_atom_Å": 0.09, "wavenumbers_cm-1": "46 96 109 177 212 266 306 366 393 560 583 635 742 750 773 811 863 865 918 936 980 991 1018 1122 1189 1235 1265 1302 1346 1350 1415 1421 2892 2945 3004 3005 3027 3075 3097", "structure_Å": "C1 0.00 0.00 2.92; H2 1.08 -0.17 2.83; H3 -0.24 0.16 3.98; H4 -0.52 -0.92 2.59; C5 -0.45 1.19 2.10; C6 0.30 2.44 2.09; H7 1.33 2.51 2.46; C8 -0.62 3.56 2.08; H9 -0.39 4.53 2.53; C10 -1.99 3.03 2.03; H11 -2.80 3.52 2.57; C12 -1.89 1.55 2.03; H13 -2.62 0.96 2.59; Rh(s) 0.25 0.98 0.08; Rh(s) 0.27 3.71 0.09; Rh(s) -2.44 3.68 0.05; Rh(s) -2.44 1.00 0.04"}, "run_times": ["a search for a fragment's poses with the learned potential PET-MAD (93 atoms): 862 s on 16 vCPUs (Intel Xeon).", "relaxations with a learned potential, and not DFT (93 atoms): 18 s on one shared H100.", "rev-vdW-DF2 relaxation of a slab, 5 runs (80 to 93 atoms): 67 to 885 s each on 16 vCPUs (AMD EPYC, Intel Xeon).", "rev-vdW-DF2 single point on a slab, with a search for lower electronic states, 3 runs (80 to 93 atoms): 36 to 509 s each on 16 vCPUs (AMD EPYC).", "r²SCAN+rVV10 single point on a slab, with a search for lower electronic states, 2 runs (80 to 93 atoms): 157 to 380 s each on 16 vCPUs (AMD EPYC, Intel Xeon).", "optB88-vdW single point on a slab, with a search for lower electronic states, 2 runs (80 to 93 atoms): 129 to 196 s each on 16 vCPUs (Intel Xeon).", "RPBE single point on a slab, with a search for lower electronic states, 2 runs (80 to 93 atoms): 153 to 201 s each on 16 vCPUs (Intel Xeon).", "rev-vdW-DF2 force constants of an adsorbate by finite differences in the DFT code, 3 runs (93 atoms): 550 to 1,702 s each on 16 vCPUs (AMD EPYC, Intel Xeon)."]}